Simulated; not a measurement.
{"formula": "Zn2Si2AsP3", "space_group": "C2", "property": "spin–orbit splittings at the band edges", "method": {"name": "r²SCAN with spin–orbit coupling", "program": "dft", "known_error": "In our tests on 11 semiconductors with no atom heavier than tellurium, r²SCAN's split-off energies were typically 5% under the measured ones (in Carrier and Wei, arXiv:cond-mat/0403409), while its gaps are usually too narrow, and its spin splittings have had only one test against measurement (Sakano et al., arXiv:1205.3005)."}, "notes": ["The bands, and so the gap, were made self-consistent with spin–orbit coupling, with no atom moved.", "The remaining notes are on the crystal's structure and ground state.", "The gap in r²SCAN is typically 20 to 30% too narrow, by our tests."], "structure": {"cell": {"a": 11.867, "b": 5.424, "c": 5.443, "beta": 116.99}, "sites": [["Zn", "4c", 0.1287, 0, 0.8704], ["Si", "4c", 0.1269, 0.5136, 0.3824], ["As", "2a", 0, 0.2698, 0], ["P", "2b", 0, 0.7427, 0.5], ["P", "4c", 0.2499, 0.7595, 0.268]], "relaxed_in": "r²SCAN", "starting_structure": "a calculated one from the Materials Project"}, "values": {"r²SCAN_gap_without_the_coupling_eV": 1.49, "r²SCAN_gap_with_the_coupling_eV": 1.47, "valence_top_at": "Γ", "conduction_bottom_at": "Γ", "valence_split_off_energy_eV": 0.12, "valence_spin_splitting_meV": 2, "valence_spin_splitting_coefficient_α_eV_Å": 0.18, "conduction_spin_splitting_meV": 0, "conduction_spin_splitting_coefficient_α_eV_Å": "under 0.05"}, "ground_state": {"method": "r²SCAN", "program": "dft", "energy_above_hull_meV_per_atom": 4, "magnetic_order": "none"}, "notes_on_the_results": {"notes": ["Without the coupling, the valence edge at Γ has three levels within 158 meV. With it, the second pair of levels there lies 115 meV lower than the first, and the third 215 meV lower. That fits one threefold level which the crystal field has split, with a split-off energy of 119 meV, though the levels' orbitals weren't examined.", "Without the coupling, the conduction edge isn't a threefold level that lies clear of the other bands, so it gets no split-off energy.", "Spins at the valence edge: the band's two branches lie 1.9 meV apart. The edge lies 0.006 Å⁻¹ from Γ, where time reversal makes them meet, and under 1 meV higher than the band there. Near Γ they part by 2αk, with a linear coefficient α of 0.18 eV Å roughly along [1 0 3], 0.10 along [0 1 0], and next to nothing at right angles to both. The spins mix Rashba's pattern with Dresselhaus's. Their component along any one axis makes up at most 76% of their squared length, with each direction of k weighted by its splitting squared.", "Spins at the conduction edge: the band's two branches lie within 1 meV of each other. Near Γ they have no splitting that is linear in k, or one with a coefficient under 0.05 eV Å."]}, "run_times": {"this_property": ["r²SCAN+SOC single point with band energies (8 atoms, 60 k-points, with a search for the band edges): 44 s on 16 vCPUs (AMD EPYC)."]}}